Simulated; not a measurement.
{"formula": "Gd3InO6", "space_group": "R-3", "property": "altermagnetism and spin splitting", "method": {"name": "r²SCAN", "program": "dft", "known_error": "Its classing of a given order agreed with a second analysis for all 137 antiferromagnets in our tests, so it is as sure as the calculated order and structure."}, "notes": ["The remaining notes are on the crystal's structure and ground state.", "The gap in r²SCAN is typically 20 to 30% too narrow, by our tests.", "r²SCAN can choose the wrong magnetic order, or give one to a crystal that really has none."], "caution": "The crystal's structure or ground state is in some doubt; see the notes after the results.", "values": {"is_altermagnet": false, "largest_spin_moment_within_a_sphere_μB": 6.84}, "structure": {"cell": {"a": 9.665, "c": 11.167}, "sites": [["Gd", "18f", 0.0404, 0.2665, 0.2062], ["In", "3a", 0, 0, 0], ["In", "3b", 0, 0, 0.5], ["O", "18f", 0.028, 0.1863, 0.8771], ["O", "18f", 0.0276, 0.2118, 0.4033]], "relaxed_in": "r²SCAN", "starting_structure": "a calculated one from the Materials Project"}, "ground_state": {"method": "r²SCAN", "program": "dft", "energy_above_hull_meV_per_atom": 8, "magnetic_order": "antiferromagnetic"}, "notes_on_the_results": {"notes": ["In the calculated order, spins are opposed in all of the Gd–Gd pairs at 3.54 Å and in all at 3.58 Å. The real crystal's pattern can be another.", "It isn't an altermagnet, since an inversion takes one spin's atoms to the other's, which makes the two spins' bands the same at every k-point. None of the orders that were searched is one.", "The remaining notes are on the crystal's structure and ground state.", "Learned potentials relaxed some other structures of this formula and put them higher, and DFT didn't calculate them, so one may still be lower."]}}